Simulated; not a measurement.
{"formula": "Ba2In2As3", "space_group": "C2/m", "property": "Bader charges", "method": {"name": "r²SCAN+rVV10, with Bader's analysis of the density", "program": "our DFT code", "known_error": "In our tests on over 100 crystals, our DFT code's and VASP's mean charges of an element differed by 0.01 e in the median, and by about 0.3 e at most, in perchlorates, where our DFT code's match a calculation with all the electrons."}, "notes": ["Sites are numbered by element in the order of the structure's list, and are given only where an element's atoms differ by 0.05 e or more.", "A Bader charge is not an oxidation state: in a salt it's usually smaller, and in an alloy it also counts how the atoms share the space.", "Our own script averages the atoms' charges, and gives any maximum of the density on a bond between two like atoms of a non-metal or metalloid to those atoms.", "Electrons between the atoms, as in an electride, count as an atom's unless the density has a maximum there."], "structure": {"cell": {"a": 16.791, "b": 4.459, "c": 13.913, "beta": 125.34}, "sites": [["Ba", "4i", 0.101, 0, 0.4705], ["Ba", "4i", 0.2408, 0, 0.8442], ["In", "4i", 0.0978, 0, 0.1685], ["In", "4i", 0.4554, 0, 0.1969], ["As", "4i", 0.1012, 0, 0.9487], ["As", "4i", 0.3475, 0, 0.6861], ["As", "4i", 0.4094, 0, 0.3459]], "relaxed_in": "r²SCAN+rVV10", "starting_structure": "a calculated one from the Alexandria database"}, "values": {"mean_charges_e": {"Ba": 1.32, "In": 0.52, "As": -1.23}, "charges_of_unlike_sites_e": {"Ba1": 1.35, "Ba2": 1.29, "In1": 0.49, "In2": 0.55, "As1": -1.09, "As2": -1.19, "As3": -1.4}, "mean_basin_volumes_Å3": {"Ba": 28.5, "In": 24.5, "As": 35.5}}, "ground_state": {"method": "r²SCAN+rVV10", "program": "our DFT code", "energy_above_hull_meV_per_atom": 76, "magnetic_order": "none"}, "run_times": {"this_property": ["Our DFT code, r²SCAN+rVV10 single point with Bader charges (14 atoms, 216 k-points): 35 s on 16 vCPUs (Intel Xeon)."]}}